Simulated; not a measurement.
{"formula": "Ti7S12", "space_group": "P-1", "property": "band gap", "method": {"name": "HSE06, without phonons or spin–orbit coupling", "program": "dft", "known_error": "In our tests HSE06 closed several narrow gaps, of up to 0.3 eV, and an optical one of 0.75 eV. A zero can also be false where the real crystal has a lower symmetry."}, "notes": ["The calculation keeps the crystal's symmetry, so it could miss a gap that needs orbitals or charges to order, or atoms to pair."], "values": {"band_gap_eV": 0.0}, "structure": {"cell": {"a": 6.853, "b": 9.041, "c": 11.763, "alpha": 80.47, "beta": 89.82, "gamma": 79.03}, "sites": [["Ti", "1a", 0, 0, 0], ["Ti", "1d", 0.5, 0, 0], ["Ti", "2i", 0.0776, 0.666, 0.4999], ["Ti", "2i", 0.17, 0.3221, 0.9987], ["Ti", "2i", 0.2517, 0.0013, 0.5023], ["Ti", "2i", 0.3198, 0.7244, 0.7339], ["Ti", "2i", 0.3333, 0.6689, 0.0058], ["Ti", "2i", 0.4193, 0.3377, 0.4979], ["S", "2i", 0.0302, 0.8634, 0.6269], ["S", "2i", 0.0605, 0.7518, 0.1228], ["S", "2i", 0.109, 0.5835, 0.8789], ["S", "2i", 0.1316, 0.4733, 0.3777], ["S", "2i", 0.2001, 0.1965, 0.62], ["S", "2i", 0.2292, 0.0821, 0.1214], ["S", "2i", 0.2722, 0.9142, 0.8745], ["S", "2i", 0.2984, 0.8024, 0.3841], ["S", "2i", 0.3674, 0.5211, 0.6288], ["S", "2i", 0.3999, 0.4134, 0.1254], ["S", "2i", 0.437, 0.2486, 0.8768], ["S", "2i", 0.4617, 0.1372, 0.3732]], "relaxed_in": "r²SCAN", "starting_structure": "a calculated one from the Materials Project"}, "ground_state": {"method": "r²SCAN", "program": "dft", "energy_above_hull_meV_per_atom": 0, "band_gap_eV": 0.0, "magnetic_order": "none"}, "run_times": {"this_property": ["HSE06 single point with band energies (38 atoms, 18 k-points, bands at 13 k-points): 1.9 min on 32 vCPUs (AMD EPYC).", "HSE06 single point (38 atoms, 18 k-points): 6.4 min on 32 vCPUs (AMD EPYC).", "Together these used 4.5 vCPU-hours."]}}